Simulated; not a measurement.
{"formula": "MgCr2O4", "space_group": "Cmcm", "property": "the elastic constants, and the bulk, shear and Young's moduli, in a hybrid", "method": {"name": "small strains in a hybrid, starting from the crystal as relaxed in r²SCAN0", "program": "dft", "run_in": "r²SCAN0", "as_run": ["The DFT code strained the relaxed crystal in r²SCAN0. Its stresses aren't corrected for its coarse k-mesh, since we make no such correction for a magnetic insulator."], "in_general": "The crystal is strained slightly along each independent direction, in the hybrid that relaxed it and its own magnetic order. Each cell's atoms are relaxed on a coarse k-mesh, and r²SCAN's change of stress on a fine one corrects for that, except in a magnetic or correlated insulator, or where a strain nearly closes r²SCAN's gap. The moduli are Hill's means at 0 K. The DFT code relaxes the crystal and each strained cell's atoms, and gives the stresses. Our own scripts combine them and fit the constants."}, "notes": ["The DFT code strained the relaxed crystal in r²SCAN0. Its stresses aren't corrected for its coarse k-mesh, since we make no such correction for a magnetic insulator."], "structure": {"cell": {"a": 2.836, "b": 9.444, "c": 9.618}, "sites": [["Mg", "4c", 0, 0.1123, 0.25], ["Cr", "8f", 0, 0.3675, 0.0713], ["O", "4a", 0, 0, 0], ["O", "4c", 0, 0.4617, 0.25], ["O", "8f", 0, 0.2711, 0.6137]], "relaxed_in": "r²SCAN0", "starting_structure": "a calculated one from the Materials Project"}, "values": {"bulk_modulus_in_GPa": 218, "shear_modulus_in_GPa": 115, "Young's_modulus_in_GPa": 293}, "notes_on_the_results": {"notes": ["Elastic constants in GPa (atoms relaxed under strains of about 1%, x along a and y in the plane of a and b, averaged over magnetic domains): C₁₁ = 449, C₁₂ = 119, C₁₃ = 75.7, C₂₂ = 413, C₂₃ = 150, C₃₃ = 413, C₄₄ = 147, C₅₅ = 46.8, C₆₆ = 132.", "A polycrystal, by Hill's mean: bulk modulus 218 GPa, shear modulus 115 GPa, Young's modulus 293 GPa, Poisson's ratio 0.28."]}, "run_times": {"this_calculation": ["r²SCAN0 relaxation in a fixed cell for the elastic constants, 9 runs (28 atoms, 24 k-points, spin-polarised): from 43 s (2 steps) to 1.7 min (4 steps) on 16 vCPUs, summing to 9.2 min."]}}